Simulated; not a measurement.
{"formula": "Rb3UPu2Te6", "space_group": "C2/m", "property": "a calculation that gave no result", "of": {"calculation": "small strains"}, "method": {"name": "small strains, for the crystal as relaxed in r²SCAN+rVV10", "program": "The DFT code for the ground state"}, "notes": ["The remaining notes are on the crystal's structure and ground state.", "A partly filled 5f shell has several states in r²SCAN, and a calculation can end in one that is up to 0.1 eV per atom above the lowest, with another gap and another ranking of the magnetic orders.", "The ground state's moments on uranium and plutonium are the spins alone, without the orbital moments that spin–orbit coupling brings. The real moments on uranium and plutonium, and their order, may be quite different, or they may vanish.", "Spin–orbit coupling, which is left out, splits the 5f bands of uranium and plutonium, and may change the band gap markedly.", "r²SCAN+rVV10 can choose the wrong magnetic order, or give one to a crystal that really has none."], "caution": "The crystal's structure or ground state is in some doubt; see the notes after the results.", "structure": {"cell": {"a": 7.96, "b": 13.95, "c": 8.798, "beta": 107.84}, "sites": [["Rb", "2a", 0, 0, 0], ["Rb", "4g", 0, 0.3331, 0], ["U", "2d", 0, 0.5, 0.5], ["Pu", "4h", 0, 0.1667, 0.5], ["Te", "4i", 0.2339, 0, 0.7049], ["Te", "8j", 0.2347, 0.3337, 0.7048]], "relaxed_in": "r²SCAN+rVV10", "starting_structure": "a calculated one from the Alexandria database"}, "ground_state": {"method": "r²SCAN+rVV10", "program": "dft", "energy_above_hull_meV_per_atom": 1, "magnetic_order": "ferromagnetic", "kind_of_order_is_decided_in_this_method": false}, "notes_on_the_results": {"notes": ["A strained cell's electrons did not reach self-consistency.", "The remaining notes are on the crystal's structure and ground state.", "The magnetic order is undecided, since the runs disagree on how the lowest states rank.", "The magnetic order is in doubt, since the runs that ranked the orders may have filled the orbitals differently.", "In r²SCAN+rVV10, a gap as narrow as this crystal's is often half the real one, or less."]}, "run_times": {"this_calculation": ["r²SCAN+rVV10 relaxation in a fixed cell for the elastic constants, with its SCF unconverged, 10 runs (12 atoms, 7×7×7 k-mesh, spin-polarised): 11 to 32 min each on 16 vCPUs, summing to 3.3 h.", "r²SCAN+rVV10 relaxation in a fixed cell for the elastic constants, 4 runs (12 atoms, 7×7×7 k-mesh, spin-polarised, 3 steps): 19 to 84 min each on 16 vCPUs (Intel Xeon), summing to 3.4 h.", "Together these used 108 vCPU-hours."]}}